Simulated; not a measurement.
{"formula": "CuInSiSe4", "space_group": "I-4", "property": "refractive index and optical absorption", "method": {"name": "r²SCAN+rVV10 by independent particles, moved to HSE06's gap, without excitons, local fields, phonons or spin–orbit coupling", "program": "dft", "known_error": "In our tests on 54 crystals with direct gaps over 1.2 eV, it missed the refractive index measured below the gap by 3% on average, while Abbe numbers were about a quarter too high, and absorption near the edge was often only half the measured."}, "notes": ["The onsets share the error of HSE06's gap. In our tests on 80 compounds of Cu or Ag, HSE06 missed the measured gap by 0.35 eV on average, and was usually too narrow.", "The remaining notes are on the crystal's structure and ground state.", "r²SCAN+rVV10 puts Cu's and Ag's filled d levels too high, so such a compound's gap is typically 0.6 to 1.1 eV too narrow, and can close."], "values": {"refractive_index_at_long_wavelengths": 2.66, "electronic_permittivity": 7.09, "refractive_index_at_589_nm": 2.98, "refractive_index_at_589_nm_by_polarisation": {"across c": 3.02, "along c": 2.9}, "birefringence_at_long_wavelengths": 0.059, "birefringence_at_589_nm": 0.117, "abbe_number": null, "onset_of_direct_absorption_at_1_per_μm_eV": 2.22, "onset_above_band_gap_eV": 0.03, "onset_of_direct_absorption_at_10_per_μm_eV": 2.85, "direct_absorption_at_589_nm_per_μm": 0, "efficiency_of_an_ideal_solar_cell_0.5_μm_thick_by_direct_absorption_percent": 17.4}, "structure": {"cell": {"a": 5.78, "c": 10.32}, "sites": [["Cu", "2a", 0, 0, 0], ["In", "2b", 0, 0, 0.5], ["Si", "2c", 0, 0.5, 0.25], ["Se", "8g", 0.2279, 0.2422, 0.1402]], "relaxed_in": "r²SCAN+rVV10", "starting_structure": "a calculated one, made by putting other elements into a structure from the Materials Project or the Crystallography Open Database and relaxing it with the learned potential PET-OMat"}, "ground_state": {"method": "r²SCAN+rVV10", "program": "dft", "energy_above_hull_meV_per_atom": 0, "magnetic_order": "none"}, "notes_on_the_results": {"notes": ["Every transition is moved up by 0.74 eV, which makes the least direct gap 2.19 eV, as in HSE06. That is also its band gap.", "The transition across r²SCAN+rVV10's least direct gap, at Γ, is allowed: its Kane energy 2|p|²/m is 4.56 eV, as a mean over polarisations (6.8 across c and 0.00 along c). That is summed over the 2 transitions within about 0.03 eV of the lowest.", "Some polarisation reaches 1 per μm at 2.20 eV, and at 2.56 eV all of them do, a spread of 0.36 eV. By axis, it is first reached at 2.20 eV across c and 2.56 eV along c.", "Up to 9 eV, the mean ε₂, smoothed, has peaks of 7.9 at 3.3 eV and 11 at 5.7 eV.", "The mean index rises by 0.3111 from 656 to 486 nm, for an Abbe number of 6.4, which doesn't count, since the crystal absorbs at or near those wavelengths.", "Sunlight (AM1.5G) offers 10.8 mA/cm² above the band gap of 2.19 eV, of which a film 500 nm thick on a mirror, with no reflection at its front, absorbs 10.0. With only the radiative loss of a perfect absorber with that gap, a film's efficiency would be 17.4%."]}, "run_times": {"this_property": ["HSE06 single point with band energies (7 atoms, 5×5×5 k-mesh, bands at 6 k-points): 96 s on 16 vCPUs (Intel Xeon).", "r²SCAN+rVV10 single point with independent-particle optics, 2 runs (7 atoms, 5×5×5 k-mesh): 33 s (1 k-point for the optics, 12 empty bands) and 2.4 min (33 empty bands) on 4 vCPUs (AMD EPYC).", "Together these used 38 vCPU-minutes."]}}